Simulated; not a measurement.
{"step": "BF3* → BF2* + F*", "face": "Mo(321)", "about": "Part of a network of reactions for the thermal atomic layer deposition of Mo on itself. The slab was cut from the crystal at rev-vdW-DF2's lattice (a = 3.149 Å), and is 8.2 Å thick, with its lowest 45% of atoms held. It has narrow (110) terraces, between close-packed steps. In rev-vdW-DF2's tests of this slab with Cl, CO and an adatom, a finer k-mesh than the energies' moved an energy of adsorption by up to 0.02 eV (0.9%), a wider cell (where the site was the same) by 0.010 eV (0.5%), and more held layers by 0.007 eV (0.4%), where the percentages are of those energies' mean size.", "method": "Plane-wave PAW DFT in our DFT code. rev-vdW-DF2 made the structures and vibrations, from starts that learned potentials proposed, and r²SCAN+rVV10, optB88-vdW and RPBE are single points on those structures. optB88-vdW is close kin to rev-vdW-DF2, so their agreement shows little, and RPBE has no dispersion, so it binds large fragments too weakly. A star marks what is adsorbed. Each fragment is alone in its cell on a clean face, where a film that grows is crowded and rough. Energies are electronic, with no zero-point energy unless they say so. The slab is Mo66, with its lowest 30 atoms held, in a cell of 1.11 nm² by 25 Å, with a dipole correction. Its k-mesh is 2×2 shifted for structures and 3×3 for energies, which are extrapolated from a Gaussian smearing of 0.2 eV. Each energy had a search for lower electronic states. rev-vdW-DF2's also tested for a magnet, and the other methods have spin only where it found one. Wavenumbers are with the slab held still, so by the reduced mass the stretch of a bond to one of its atoms is too low, by up to about half where that atom is much the lighter. Reactants and products are each at their lowest found, and apart, from runs that aren't among those timed here. Free molecules and solids were relaxed in rev-vdW-DF2 too, in cells and meshes of their own, and each method has one cutoff for them and the slab. Atoms count as bonded within 1.22 times the sum of their covalent radii plus 0.1 Å, and hollows of different stacking aren't told apart.", "search": "The learned potential PET-MAD began 18 scans and 40 guesses with the bonds half made, and refined the lowest, which it also tried at 24 other places. Another learned potential climbed from 32 copies of the lowest tops. DFT tried 3 of the lowest paths, and a lower one may exist. Moves between sites and conformers are taken to be faster than the step. One calculator jumped between all these structures, which is the likely cause of any warning on its trajectory's energy.", "known_errors": ["Against 15 barriers of small molecules on Ru, Rh, Ir and NiAl, derived from measurements (three are those of functionals that match molecular beams, one of them RPBE), the mean absolute error was 0.41 eV (46% of the mean size) in rev-vdW-DF2, 0.50 (55%) in r²SCAN+rVV10, 0.35 (39%) in optB88-vdW and 0.16 (18%) in RPBE. On average rev-vdW-DF2 put the 7 from the gas 0.56 eV (77%) too low, the 5 splittings on the surface 0.29 eV (31%) too low and the 3 recombinations 0.28 eV (22%) too high. In rev-vdW-DF2, 29 differences between them of over 0.2 eV (0.87 on average) were 58% off, and 86% had the right sign. So rev-vdW-DF2 missed our pass mark (0.2 eV and 25%, with differences under 50% off and 85% right in sign). RPBE met it. Trends between faces are barely tested. No measured case had a halogen, a precursor or a large ligand, or was on Mo or a silicide.", "A random 162 steps were searched again on PET-MAD alone, about three times as hard and from another seed. In rev-vdW-DF2 its top was over 0.1 eV lower (about 14% of a typical barrier) in 24, and that much higher in 11. Only 10 of the lower ones were converged saddles that lead to the products, and those were at most 0.5 eV lower.", "As a test of the program alone, VASP made r²SCAN+rVV10 single points on the same structures for 1099 steps of smaller fragments without spin. Its barriers differed from our DFT code's by a mean 0.004 eV (0.6% of their mean size), and by at most 0.03."], "outcome": "The top is a saddle that was converged on DFT's forces, with a negative curvature along its mode. DFT relaxations from its two sides gave the structures before and after it. Those could stop at 0.05 eV/Å, so either may be a shelf and no true minimum.", "top_above_the_reactants_eV": {"rev-vdW-DF2": 0.22, "r²SCAN+rVV10": 0.24, "optB88-vdW": 0.21, "RPBE": 0.42, "range": "0.21 eV, 77% of their mean size (0.03 eV without RPBE)"}, "top_above_the_free_molecule_eV": {"rev-vdW-DF2": -0.54, "r²SCAN+rVV10": -0.8, "optB88-vdW": -0.57, "RPBE": 0.26, "range": "1.06 eV, 195% of their mean size (0.26 eV without RPBE)", "signs": "differ, but only by RPBE's"}, "reaction_energy_eV": {"rev-vdW-DF2": -0.55, "r²SCAN+rVV10": -0.56, "optB88-vdW": -0.56, "RPBE": -0.49, "range": "0.07 eV, 13% of their mean size (0.01 eV without RPBE)", "signs": "agree"}, "rates": {"about": "By transition-state theory, at kT/h over the highest in free energy of the top and the two sides, with no tunnelling, diffusion or count of equivalent paths. Where two fragments meet, a constant is per site, and is to be multiplied by both coverages. The adsorbate's atoms vibrate harmonically on a rigid slab, with imaginary modes and those under 50 cm⁻¹ raised to that, which understates the entropy of what is loosely bound.", "°C": [200, 300, 400], "forward": {"rev-vdW-DF2_zero_point_change_to_the_top_eV": -0.05, "rev-vdW-DF2_prefactor_over_the_top_at_300_°C_per_s": "4.2e+12", "log10_rate_constant_per_s": {"rev-vdW-DF2": [10.7, 11.1, 11.3], "r²SCAN+rVV10": [10.5, 10.9, 11.2], "optB88-vdW": [10.9, 11.2, 11.5], "RPBE": [8.6, 9.3, 9.9], "range": [2.3, 1.9, 1.6], "range_without_RPBE": [0.4, 0.3, 0.3]}}, "backward": {"rev-vdW-DF2_zero_point_change_to_the_top_eV": 0.0, "rev-vdW-DF2_prefactor_over_the_top_at_300_°C_per_s": "1.4e+12", "log10_rate_constant_per_s": {"rev-vdW-DF2": [3.9, 5.3, 6.3], "r²SCAN+rVV10": [3.6, 5.1, 6.2], "optB88-vdW": [4.0, 5.4, 6.4], "RPBE": [2.5, 4.1, 5.3], "range": [1.5, 1.3, 1.1], "range_without_RPBE": [0.4, 0.3, 0.2]}}, "from_the_gas": {"about": "Of an ideal gas that is trapped at every collision, and then either leaves or takes this step, on 15 sites a nm².", "collisions_per_site_and_s_at_10_Pa": [9800.0, 8900.0, 8200.0], "log10_chance_per_collision": {"rev-vdW-DF2": [0.0, 0.0, -0.1], "r²SCAN+rVV10": [0.0, 0.0, 0.0], "optB88-vdW": [0.0, 0.0, 0.0], "RPBE": [-6.1, -5.6, -5.1], "range": [6.1, 5.6, 5.1], "range_without_RPBE": [0.0, 0.0, 0.1]}}}, "in_rev-vdW-DF2": {"apart": {"BF3*": "F to 1 Mo (×2); B to 3 Mo", "F*": "F to 2 Mo", "BF2*": "B to 3 Mo; F to 1 Mo"}, "along_the_path": {"before": {"eV_against_the_top_on_the_structures_mesh": -0.07, "parting_F1–B2_Å": 1.47, "bonded": "F to 1 Mo (×3); B to 2 Mo"}, "top": {"eV_against_the_top_on_the_structures_mesh": 0.0, "parting_F1–B2_Å": 1.74, "bonded": "F to 2 Mo; B to 2 Mo; F to 1 Mo"}, "after": {"eV_against_the_top_on_the_structures_mesh": -0.62, "parting_F1–B2_Å": 2.97, "bonded": "F to 2 Mo; B to 3 Mo; F to 1 Mo"}}, "at_the_top": {"bonds_to_the_slab_Å": {"F1–Mo(s)": [2.3, 2.31], "B2–Mo(s)": [2.42, 2.7], "F4–Mo(s)": [2.4]}, "own_bonds_Å": {"F1–B2": 1.74, "B2–F3": 1.38, "B2–F4": 1.42}, "bader_charge_e": -1.06, "bader_charges_e": {"F1": -0.77, "B2": 1.42, "F3": -0.86, "F4": -0.85}, "work_function_eV": {"clean": 4.45, "with_it": 4.66}, "d_band_centre_of_the_bonded_atoms_when_clean_eV": -0.19, "largest_move_of_a_slab_atom_Å": 0.09, "wavenumbers_cm-1": "215i 94 99 126 146 198 279 317 435 545 855 1014", "structure_Å": "F1 0.00 0.00 1.58; B2 0.94 1.29 0.89; F3 0.53 2.37 1.64; F4 2.23 0.88 1.35; Mo(s) -1.72 0.25 0.07; Mo(s) 0.36 -1.66 0.02; Mo(s) 0.34 1.03 -1.44; Mo(s) 1.25 3.44 -0.70; Mo(s) 3.28 1.55 -0.70"}}, "notes": ["No barrier was sought between the gas and its adsorbed state."], "run_times": ["a search for a fragment's poses with the learned potential PET-MAD (70 atoms): 858 s on 16 vCPUs (Intel Xeon).", "a search for a step's saddles with the learned potential PET-MAD (70 atoms): 799 s on 16 vCPUs (Intel Xeon).", "rev-vdW-DF2 search for a saddle and its ends in our DFT code, with the learned potential PET-MAD choosing the steps (70 atoms): 949 s on 16 vCPUs (Intel Xeon).", "rev-vdW-DF2 relaxation of a slab in our DFT code (66 atoms): 29 s on 16 vCPUs (AMD EPYC).", "rev-vdW-DF2 single point on a slab in our DFT code, with a search for lower electronic states, 3 runs (66 to 70 atoms): 16 to 646 s each on 16 vCPUs (AMD EPYC).", "r²SCAN+rVV10 single point on a slab in our DFT code, with a search for lower electronic states, 2 runs (66 to 70 atoms): 117 to 486 s each on 16 vCPUs (AMD EPYC, Intel Xeon).", "optB88-vdW single point on a slab in our DFT code, with a search for lower electronic states, 2 runs (66 to 70 atoms): 36 to 134 s each on 16 vCPUs (AMD EPYC, Intel Xeon).", "RPBE single point on a slab in our DFT code, with a search for lower electronic states, 2 runs (66 to 70 atoms): 34 to 45 s each on 16 vCPUs (AMD EPYC, Intel Xeon).", "searches for saddles and their ends with a learned potential, and not DFT (70 atoms): 31 s on one shared H100.", "rev-vdW-DF2 force constants of an adsorbate by finite differences in our DFT code (70 atoms): 1,235 s on 16 vCPUs (Intel Xeon)."]}